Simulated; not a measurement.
{"material": "amorphous Al₄₄Ge₂₉Si₂₁B₆ oxide", "family": "silicate glasses and oxynitrides", "design": {"base": "Al", "second": "Ge", "second_percent": 29, "third": "Si", "third_percent": 21, "fourth": "B", "fourth_percent": 6, "nitrogen": 0}, "nominal_atomic_percent": {"Al": 16.0, "B": 2.18, "Ge": 10.55, "O": 63.64, "Si": 7.64}, "method": "One cell of this glass, which learned potentials quenched from the melt and DFT then relaxed. One cell's values scatter about the glass's. Springs kept the hot anions from pairing. So fast a quench leaves more disorder than a real glass has, and the composition may really crystallise or unmix. VASP then calculated the cells in r²SCAN+rVV10 at one k-point, without spin. A cell counts as relaxed if no force is over 0.15 eV/Å. A learned potential proposes how the ions follow a strain or a field, and directions in which it slides are pinned. That can leave one cell's modulus a fifth too high. The moduli are Voigt's averages, an upper bound. Neighbours are counted within 1.32 times the cation's usual distance to its three nearest anions, and their means are over the cations. The mean bond length averages each kind of bond's median. The formation energy is from the elements' crystals and molecules, whose runs had their own cutoff and k-meshes, with no correction. The electrons' responses are plain r²SCAN's. The spectrum is of independent electrons on a finer mesh, with the empty bands raised by HSE06's shift. Tauc's line is fitted where α is 30,000 to 200,000 per cm, and no gap is given where it ends well below the cells' lowest transitions. The index is at 633 nm, from ε∞ in a finite field, with that spectrum's dispersion.", "check_against_measurements": {"summary": "Against measurements on dense films and bulk glasses of oxides and oxynitrides, this method's mean error, and its root-mean-square error in a change, were: density 1% low and 5% (45 cases); Young's modulus 18% low and 21% (29 cases); index 1% high and 3% (34 cases); dielectric constant κ 3% low and 37% (76 cases); Tauc gap 13% low and 23% (31 cases, and 1 with no value). Over amorphous materials of all sorts, they were 1% high and 2% for 50 bond lengths, and 1% high and 13% for 53 coordination numbers. No formation energy or thermal conductivity was compared.", "properties": {"density": {"bar": "met", "least_change_taken_as_resolved": "12%"}, "Young's modulus": {"bar": "missed, with an error in a change of 21% (23% among films), against a bar of 11% and 64% for predicting no change", "least_change_taken_as_resolved": "26%"}, "refractive index": {"bar": "missed, with an error in a change of 4.1% among films, against a bar of 3.5% and 19% for predicting no change", "least_change_taken_as_resolved": "7%"}, "dielectric constant κ": {"bar": "missed, with an error in a change of 37% (45% among films), against a bar of 15% and 90% for predicting no change", "least_change_taken_as_resolved": "45%"}, "Tauc gap": {"bar": "missed, with an error in a change of 23%, against a bar of 9% and 39% for predicting no change", "least_change_taken_as_resolved": "26%"}, "mean bond length": {"bar": "missed, with an error in a change of 2.7% among films, against a bar of 2% and 22% for predicting no change", "least_change_taken_as_resolved": "4%"}, "mean coordination number": {"bar": "missed, with an error in a change of 13% (15% among films), against a bar of 10% and 69% for predicting no change", "least_change_taken_as_resolved": "17%"}}}, "atoms_in_the_cell": {"Al": 16, "B": 2, "Ge": 10, "O": 63, "Si": 8}, "density_g_per_cm3": 3.045, "youngs_modulus_gpa": 77.86, "mean_coordination": 4.056, "mean_bond_length_angstrom": 1.721, "formation_energy_ev_per_atom": -2.615, "static_dielectric_constant": 6.023, "refractive_index": 1.603, "tauc_gap_ev": 4.866, "bulk_modulus_gpa": 50.542, "shear_modulus_gpa": 31.313, "electronic_dielectric_constant": 2.528, "hse06_gap_between_levels_at_gamma_ev": 4.942, "failures": [], "structure_from_the_learned_potential": {"cubic_cell_side_angstrom": 10.973, "positions_angstrom": {"Al": [[7.664, 10.645, 10.481], [1.354, 5.831, 8.948], [7.678, 4.277, 3.636], [3.234, 5.471, 10.897], [4.592, 2.748, 8.906], [0.957, 8.793, 4.813], [10.916, 4.575, 3.464], [1.764, 5.837, 5.809], [9.676, 6.081, 5.193], [5.028, 10.42, 9.728], [8.519, 0.323, 2.502], [3.17, 8.696, 6.279], [0.623, 1.123, 10.97], [5.346, 0.548, 3.995], [3.748, 8.269, 1.129], [5.813, 0.953, 1.422]], "B": [[1.767, 3.293, 9.595], [8.066, 1.486, 6.612]], "Ge": [[2.736, 0.067, 2.043], [8.025, 2.467, 8.91], [5.73, 2.868, 5.806], [6.063, 5.113, 9.519], [5.746, 5.889, 1.414], [2.791, 3.498, 6.78], [7.843, 2.692, 0.77], [0.857, 7.117, 1.862], [6.791, 7.99, 8.178], [0.334, 9.964, 8.899]], "O": [[8.243, 0.918, 0.847], [10.771, 1.57, 1.454], [1.451, 8.841, 9.63], [3.909, 9.057, 10.44], [10.847, 6.619, 9.129], [0.56, 2.991, 3.58], [9.266, 4.625, 4.242], [6.824, 5.759, 2.897], [2.237, 0.578, 0.483], [4.648, 1.057, 9.22], [5.989, 10.66, 0.247], [8.305, 7.374, 8.759], [3.577, 8.915, 7.939], [8.616, 9.264, 10.778], [6.529, 3.507, 8.801], [0.204, 0.96, 5.826], [2.17, 10.083, 5.605], [8.231, 3.275, 2.328], [4.252, 5.039, 1.308], [6.803, 8.304, 6.457], [1.51, 0.535, 3.228], [6.834, 5.368, 0.098], [10.62, 10.966, 10.086], [8.851, 2.365, 7.359], [2.452, 6.987, 0.953], [6.74, 4.034, 5.064], [6.808, 0.629, 2.949], [4.353, 0.746, 2.434], [1.415, 0.005, 7.936], [8.781, 7.169, 4.232], [10.402, 9.564, 5.055], [8.577, 0.435, 5.904], [6.493, 8.271, 3.786], [9.786, 6.6, 6.781], [3.166, 9.397, 2.258], [8.728, 3.245, 10.325], [2.888, 6.727, 9.411], [0.392, 5.669, 4.789], [8.135, 7.501, 1.682], [2.526, 1.821, 6.269], [1.603, 5.01, 7.415], [6.717, 1.652, 6.614], [7.654, 0.829, 9.19], [5.812, 6.525, 8.532], [6.337, 9.439, 9.024], [6.103, 2.523, 0.698], [0.318, 5.487, 2.042], [5.415, 10.235, 5.108], [4.61, 3.344, 7.13], [2.734, 2.988, 8.625], [10.672, 8.026, 0.917], [1.816, 4.594, 10.184], [1.772, 7.617, 5.991], [1.119, 7.988, 3.326], [4.821, 2.042, 4.641], [4.442, 4.451, 9.764], [9.811, 0.898, 3.697], [10.248, 8.967, 7.946], [0.819, 2.479, 9.927], [9.147, 9.726, 2.358], [4.406, 7.91, 5.406], [5.3, 7.543, 1.286], [2.923, 4.572, 5.405]], "Si": [[9.983, 0.108, 5.194], [9.189, 8.651, 1.157], [0.27, 1.573, 2.967], [7.619, 7.3, 3.185], [5.805, 8.676, 5.209], [1.633, 0.501, 6.423], [9.813, 7.387, 8.163], [2.936, 8.38, 9.301]]}}, "structure_relaxed_by_dft": {"cubic_cell_side_angstrom": 10.957, "positions_angstrom": {"Al": [[7.653, 10.629, 10.456], [1.356, 5.824, 8.946], [7.677, 4.277, 3.652], [3.231, 5.447, 10.899], [4.581, 2.746, 8.905], [0.963, 8.771, 4.808], [10.915, 4.563, 3.459], [1.779, 5.829, 5.801], [9.679, 6.064, 5.19], [5.019, 10.408, 9.721], [8.502, 0.335, 2.493], [3.176, 8.688, 6.263], [0.596, 1.132, 10.945], [5.336, 0.578, 3.987], [3.747, 8.257, 1.124], [5.803, 0.969, 1.414]], "B": [[1.75, 3.286, 9.581], [8.052, 1.476, 6.6]], "Ge": [[2.728, 0.079, 2.027], [8.03, 2.469, 8.896], [5.728, 2.899, 5.803], [6.06, 5.107, 9.502], [5.733, 5.855, 1.424], [2.789, 3.495, 6.776], [7.843, 2.705, 0.765], [0.859, 7.103, 1.857], [6.773, 7.983, 8.168], [0.325, 9.944, 8.891]], "O": [[8.226, 0.922, 0.837], [10.738, 1.574, 1.452], [1.453, 8.827, 9.613], [3.906, 9.051, 10.428], [10.826, 6.602, 9.135], [0.569, 2.979, 3.581], [9.274, 4.609, 4.241], [6.815, 5.746, 2.906], [2.214, 0.597, 0.471], [4.63, 1.058, 9.227], [5.982, 10.65, 0.25], [8.278, 7.336, 8.748], [3.583, 8.901, 7.923], [8.586, 9.235, 10.754], [6.529, 3.509, 8.779], [0.2, 0.961, 5.82], [2.168, 10.067, 5.593], [8.215, 3.267, 2.341], [4.231, 5.004, 1.342], [6.786, 8.304, 6.445], [1.494, 0.515, 3.223], [6.829, 5.348, 0.105], [10.583, 10.948, 10.074], [8.847, 2.361, 7.34], [2.455, 6.971, 0.952], [6.754, 4.08, 5.102], [6.795, 0.638, 2.942], [4.341, 0.763, 2.425], [1.404, 10.956, 7.925], [8.765, 7.149, 4.244], [10.397, 9.542, 5.05], [8.563, 0.414, 5.905], [6.493, 8.274, 3.77], [9.774, 6.564, 6.784], [3.163, 9.391, 2.243], [8.744, 3.255, 10.308], [2.891, 6.715, 9.406], [0.41, 5.665, 4.775], [8.148, 7.467, 1.685], [2.536, 1.812, 6.26], [1.608, 5.008, 7.41], [6.701, 1.653, 6.583], [7.652, 0.827, 9.165], [5.777, 6.523, 8.519], [6.334, 9.439, 9.012], [6.099, 2.535, 0.686], [0.318, 5.468, 2.028], [5.384, 10.234, 5.089], [4.604, 3.345, 7.134], [2.724, 2.976, 8.619], [10.669, 8.032, 0.917], [1.813, 4.584, 10.18], [1.776, 7.608, 5.989], [1.14, 7.972, 3.321], [4.84, 2.1, 4.594], [4.437, 4.442, 9.767], [9.794, 0.893, 3.694], [10.222, 8.944, 7.937], [0.781, 2.484, 9.899], [9.116, 9.717, 2.346], [4.402, 7.89, 5.381], [5.292, 7.511, 1.259], [2.931, 4.562, 5.389]], "Si": [[9.966, 0.1, 5.189], [9.173, 8.634, 1.149], [0.262, 1.564, 2.964], [7.613, 7.285, 3.185], [5.794, 8.675, 5.19], [1.631, 0.499, 6.413], [9.792, 7.362, 8.163], [2.94, 8.366, 9.286]]}}, "run_times": ["melt and quench on the learned potential PET-MAD-S 1.6 (with VASP's single points, to correct its pressure), 6 runs (96 to 102 atoms): 6,460 to 9,452 s each on 4 vCPUs (AMD EPYC).", "r²SCAN+rVV10 relaxation in VASP, 6 runs (96 to 102 atoms): 393 to 1,237 s each on 16 vCPUs (AMD EPYC, Intel Xeon).", "r²SCAN response to a field in VASP, 4 runs (99 to 102 atoms): 1,064 to 2,238 s each on 16 vCPUs (AMD EPYC, Intel Xeon).", "r²SCAN response to a field in VASP (again, by damped steps, as the Born charges had missed their sum rule), 2 runs (99 to 102 atoms): 1,846 to 2,307 s each on 16 vCPUs (AMD EPYC, Intel Xeon).", "r²SCAN+rVV10 force constants in VASP, 4 runs (99 to 102 atoms): 827 to 1,259 s each on 16 vCPUs (AMD EPYC, Intel Xeon).", "r²SCAN+rVV10 elastic constants in VASP, 6 runs (96 to 102 atoms): 854 to 2,881 s each on 16 vCPUs (AMD EPYC, Intel Xeon).", "HSE06 levels in VASP, 4 runs (99 to 102 atoms): 160 to 266 s each on 16 vCPUs (AMD EPYC, Intel Xeon).", "r²SCAN optical spectrum in VASP, 4 runs (99 to 102 atoms): 624 to 728 s each on 16 vCPUs (AMD EPYC, Intel Xeon)."]}